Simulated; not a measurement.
{"material": "monolayer PtSe₂ on CoSi₂(110)", "family": "contacts to monolayer semiconductors", "design": {"channel": "PtSe2", "contact": "CoSi2", "face": "(110)"}, "system": "monolayer PtSe₂ on CoSi₂(110)", "channel": "PtSe₂", "contact": "CoSi₂", "contact_structure": "fluorite", "contact_face": "(110)", "method": "One unstrained sheet on a slab of the contact, relaxed in r²SCAN+rVV10 by our DFT code, with 0.1 eV of Gaussian smearing, from a structure that the learned potential PET-MAD had chosen and relaxed. The free sheet's HSE06 band edges, with spin–orbit shifts from r²SCAN in VASP, are placed by the electrostatic potential at the sheet's innermost atoms. The values are the cells' weighted mean.", "check_against_measurements": {"summary": "Against published spectra of 18 monolayers on clean conductors (such as those of Bruix et al.), hole barriers were 0.20 eV off (root mean square, and 0.64 at worst), and the change from one channel to another 0.13 eV off, while three monolayer transistors' electron barriers (Xing et al. and Liu et al.) were 0.16 to 0.63 eV under the calculated ones. The change from one contact to another is much less sure: in those spectra it was 0.23 eV off, no better than predicting no change (0.20), and in devices, mostly of thicker flakes that were calculated as one sheet, it was 0.34 eV off against 0.42, a gain that rests on one laboratory's series, with only 5 of 14 large calculated changes measured at half their size or more. One more measured contact gave no result, as its relaxation didn't settle. A later comparison, with one spectrum each of MoSSe, WSSe, PtTe₂, phosphorene, arsenene and PbI₂ (such as that of Sakano et al.), was worse: their hole barriers were 0.38 eV off (0.73 for phosphorene), and a change of channel 0.41 eV, against 0.73 for predicting none. Beyond those, only the dichalcogenides of Mo and W, PtSe₂, InSe and GaSe were compared. The other properties, the metallic compounds and most of the other contacts weren't.", "properties": {"electron barrier": {"bar": "missed, with an error of 0.23 eV in a change of contact in spectra, against 0.20 for predicting no change, though it met the bar in devices and, over all the spectra, for a change of channel", "least_change_taken_as_resolved": "0.45 eV"}, "hole barrier": {"bar": "missed, with an error of 0.23 eV in a change of contact in spectra, against 0.20 for predicting no change, though it met the bar in devices and, over all the spectra, for a change of channel", "least_change_taken_as_resolved": "0.45 eV"}}, "failed": {"a barrier's change between two contacts, against spectra": "an error in a change of 0.23 eV, against a bar of 0.40 and 0.20 for predicting no change, though it beat that against devices"}}, "limits": "This is an ideal, clean and static contact to an undoped sheet, unlike a metal that is evaporated straight onto one. The free sheet's edges are moved rigidly, which leaves out the contact's screening of the gap and the mixing of their states. Barriers read from transistors can be far lower. Only pure Fe, Co and Ni have spin, and no charge density wave is looked for, though a contact's free top layer can relax into one. The sheet can shift one thin slab's work function by up to about 0.3 eV.", "caution": "Some of these results are doubtful; see the notes after them.", "definitions": "The electron barrier is the sheet's conduction edge less the Fermi level, and the hole barrier the Fermi level less its valence edge. The spacing is between the two facing planes of atoms. The work of separation parts the two without letting either relax.", "free_sheet": {"structure": "1T", "lattice_A": [3.684, 3.684], "ionisation_energy_eV": 5.874, "electron_affinity_eV": 4.133}, "values": {"electron_barrier_eV": 0.954, "hole_barrier_eV": 0.787, "work_function_of_slab_underside_eV": 5.052, "vacuum_level_change_on_adding_sheet_eV": -0.121, "rigid_work_of_separation_J_per_m2": 0.935, "spacing_between_outer_planes_A": 2.368}, "cells": [{"contact_thickness": "5 planes", "contact_strains": [0.0021, -0.0181], "area_A2": 117.56, "weight": 0.5, "values": {"electron_barrier_eV": 0.954, "hole_barrier_eV": 0.787, "work_function_of_slab_underside_eV": 5.065, "vacuum_level_change_on_adding_sheet_eV": -0.131, "rigid_work_of_separation_J_per_m2": 0.942, "spacing_between_outer_planes_A": 2.368}, "largest_force_eV_per_A": 0.025, "structure_from_learned_potential": {"cell_A": [[0.0, 6.382, 0.0], [-18.422, 0.0, 0.0], [0.0, 0.0, 26.928]], "symbols": ["Pt", "Se", "Se", "Pt", "Se", "Se", "Pt", "Se", "Se", "Pt", "Se", "Se", "Pt", "Se", "Se", "Pt", "Se", "Se", "Pt", "Se", "Se", "Pt", "Se", "Se", "Pt", "Se", "Se", "Pt", "Se", "Se", "Si", "Si", "Si", "Si", "Si", "Si", "Co", "Co", "Co", "Co", "Co", "Co", "Si", "Si", "Si", "Si", "Si", "Si", "Si", "Si", "Si", "Si", "Si", "Si", "Co", "Co", "Co", "Co", "Co", "Co", "Si", "Si", "Si", "Si", "Si", "Si", "Si", "Si", "Si", "Si", "Si", "Si", "Co", "Co", "Co", "Co", "Co", "Co", "Si", "Si", "Si", "Si", "Si", "Si", "Si", "Si", "Si", "Si", "Si", "Si", "Co", "Co", "Co", "Co", "Co", "Co", "Si", "Si", "Si", "Si", "Si", "Si", "Si", "Si", "Si", "Si", "Si", "Si", "Co", "Co", "Co", "Co", "Co", "Co", "Si", "Si", "Si", "Si", "Si", "Si"], "positions_A": [[-32.799, 3.412, 18.577], [-32.851, 5.56, 19.9], [-30.993, 4.456, 17.23], [-34.634, 6.63, 18.471], [-34.688, 8.738, 19.837], [-32.705, 7.72, 17.225], [-29.154, 3.306, 18.476], [-29.068, 5.44, 19.811], [-27.516, 4.315, 16.939], [-30.967, 6.571, 18.568], [-30.964, 8.692, 19.928], [-29.191, 7.598, 17.113], [-25.45, 3.31, 18.086], [-25.402, 5.371, 19.495], [-23.508, 4.501, 16.855], [-27.314, 6.454, 18.286], [-27.193, 8.582, 19.613], [-25.506, 7.398, 16.828], [-21.718, 3.459, 18.248], [-21.707, 5.607, 19.577], [-19.767, 4.492, 16.96], [-23.591, 6.577, 18.223], [-23.618, 8.767, 19.492], [-21.794, 7.762, 16.89], [-18.03, 3.444, 18.409], [-18.138, 5.608, 19.711], [-16.149, 4.484, 17.138], [-19.861, 6.659, 18.226], [-19.923, 8.733, 19.638], [-17.965, 7.704, 17.008], [-3.104, 4.212, 14.458], [0.015, -0.009, 14.484], [-6.053, 2.185, 14.47], [-12.21, 4.252, 14.572], [-9.168, -0.018, 14.412], [-15.333, 2.105, 14.455], [-0.842, 4.282, 14.685], [-16.137, -0.026, 14.534], [-3.791, 2.038, 14.651], [-9.886, 4.26, 14.658], [-6.918, 0.084, 14.622], [-13.065, 2.128, 14.558], [-1.53, 2.151, 14.454], [-16.972, 4.233, 14.512], [-4.658, -0.038, 14.46], [-10.768, 2.155, 14.534], [-7.611, 4.309, 14.462], [-13.861, 0.021, 14.438], [-3.07, 1.064, 12.675], [-18.422, 3.191, 12.675], [-6.141, 5.318, 12.675], [-12.282, 1.064, 12.675], [-9.211, 3.191, 12.675], [-15.352, 5.318, 12.675], [-0.768, 1.064, 12.671], [-16.119, 3.191, 12.671], [-3.838, 5.318, 12.671], [-9.979, 1.064, 12.671], [-6.908, 3.191, 12.671], [-13.049, 5.318, 12.671], [-1.535, 5.318, 12.675], [-16.887, 1.064, 12.675], [-4.606, 3.191, 12.675], [-10.746, 5.318, 12.675], [-7.676, 1.064, 12.675], [-13.817, 3.191, 12.675], [-3.07, 4.254, 10.779], [-18.422, 6.382, 10.779], [-6.141, 2.127, 10.779], [-12.282, 4.254, 10.779], [-9.211, 6.382, 10.779], [-15.352, 2.127, 10.779], [-0.768, 4.254, 10.774], [-16.119, 0.0, 10.774], [-3.838, 2.127, 10.774], [-9.979, 4.254, 10.774], [-6.908, 0.0, 10.774], [-13.049, 2.127, 10.774], [-1.535, 2.127, 10.779], [-16.887, 4.254, 10.779], [-4.606, 0.0, 10.779], [-10.746, 2.127, 10.779], [-7.676, 4.254, 10.779], [-13.817, 6.382, 10.779], [-3.07, 1.064, 8.859], [-18.422, 3.191, 8.859], [-6.141, 5.318, 8.859], [-12.282, 1.064, 8.859], [-9.211, 3.191, 8.859], [-15.352, 5.318, 8.859], [-0.768, 1.064, 8.919], [-16.119, 3.191, 8.919], [-3.838, 5.318, 8.919], [-9.979, 1.064, 8.919], [-6.908, 3.191, 8.919], [-13.049, 5.318, 8.919], [-1.535, 5.318, 8.859], [-16.887, 1.064, 8.859], [-4.606, 3.191, 8.859], [-10.746, 5.318, 8.859], [-7.676, 1.064, 8.859], [-13.817, 3.191, 8.859], [-3.07, 4.254, 7.049], [-18.422, 0.0, 7.049], [-6.141, 2.127, 7.049], [-12.282, 4.254, 7.049], [-9.211, 0.0, 7.049], [-15.352, 2.127, 7.049], [-0.768, 4.254, 7.0], [-16.119, 0.0, 7.0], [-3.838, 2.127, 7.0], [-9.979, 4.254, 7.0], [-6.908, 0.0, 7.0], [-13.049, 2.127, 7.0], [-1.535, 2.127, 7.049], [-16.887, 4.254, 7.049], [-4.606, 0.0, 7.049], [-10.746, 2.127, 7.049], [-7.676, 4.254, 7.049], [-13.817, 0.0, 7.049]]}, "structure_after_dft": {"cell_A": [[0.0, 6.382, 0.0], [-18.422, 0.0, 0.0], [0.0, 0.0, 26.928]], "symbols": ["Pt", "Se", "Se", "Pt", "Se", "Se", "Pt", "Se", "Se", "Pt", "Se", "Se", "Pt", "Se", "Se", "Pt", "Se", "Se", "Pt", "Se", "Se", "Pt", "Se", "Se", "Pt", "Se", "Se", "Pt", "Se", "Se", "Si", "Si", "Si", "Si", "Si", "Si", "Co", "Co", "Co", "Co", "Co", "Co", "Si", "Si", "Si", "Si", "Si", "Si", "Si", "Si", "Si", "Si", "Si", "Si", "Co", "Co", "Co", "Co", "Co", "Co", "Si", "Si", "Si", "Si", "Si", "Si", "Si", "Si", "Si", "Si", "Si", "Si", "Co", "Co", "Co", "Co", "Co", "Co", "Si", "Si", "Si", "Si", "Si", "Si", "Si", "Si", "Si", "Si", "Si", "Si", "Co", "Co", "Co", "Co", "Co", "Co", "Si", "Si", "Si", "Si", "Si", "Si", "Si", "Si", "Si", "Si", "Si", "Si", "Co", "Co", "Co", "Co", "Co", "Co", "Si", "Si", "Si", "Si", "Si", "Si"], "positions_A": [[-32.769, 3.463, 18.37], [-32.835, 5.651, 19.66], [-30.954, 4.508, 17.054], [-34.603, 6.682, 18.187], [-34.62, 8.741, 19.62], [-32.587, 7.815, 16.942], [-29.135, 3.342, 18.35], [-29.07, 5.464, 19.692], [-27.434, 4.352, 16.906], [-30.918, 6.622, 18.386], [-30.981, 8.73, 19.743], [-29.108, 7.619, 16.965], [-25.428, 3.344, 18.097], [-25.374, 5.401, 19.494], [-23.474, 4.531, 16.828], [-27.271, 6.491, 18.257], [-27.251, 8.613, 19.584], [-25.456, 7.454, 16.85], [-21.696, 3.473, 18.248], [-21.674, 5.633, 19.559], [-19.791, 4.524, 16.94], [-23.563, 6.613, 18.229], [-23.6, 8.8, 19.501], [-21.775, 7.783, 16.896], [-18.02, 3.487, 18.314], [-18.012, 5.71, 19.548], [-16.165, 4.492, 16.937], [-19.842, 6.694, 18.167], [-19.859, 8.758, 19.587], [-18.011, 7.746, 16.808], [-3.128, 4.229, 14.51], [0.03, -0.011, 14.494], [-6.032, 2.169, 14.473], [-12.214, 4.232, 14.573], [-9.167, -0.031, 14.422], [-15.367, 2.099, 14.476], [-0.841, 4.287, 14.688], [-16.129, -0.037, 14.569], [-3.794, 2.045, 14.695], [-9.892, 4.256, 14.633], [-6.923, 0.085, 14.685], [-13.086, 2.113, 14.63], [-1.537, 2.17, 14.454], [-16.973, 4.221, 14.525], [-4.653, -0.058, 14.502], [-10.798, 2.156, 14.545], [-7.616, 4.324, 14.475], [-13.879, 0.011, 14.447], [-3.07, 1.064, 12.695], [-18.422, 3.191, 12.695], [-6.141, 5.318, 12.695], [-12.282, 1.064, 12.695], [-9.211, 3.191, 12.695], [-15.352, 5.318, 12.695], [-0.768, 1.064, 12.71], [-16.119, 3.191, 12.71], [-3.838, 5.318, 12.71], [-9.979, 1.064, 12.71], [-6.908, 3.191, 12.71], [-13.049, 5.318, 12.71], [-1.535, 5.318, 12.695], [-16.887, 1.064, 12.695], [-4.606, 3.191, 12.695], [-10.746, 5.318, 12.695], [-7.676, 1.064, 12.695], [-13.817, 3.191, 12.695], [-3.07, 4.254, 10.814], [-18.422, 6.382, 10.814], [-6.141, 2.127, 10.814], [-12.282, 4.254, 10.814], [-9.211, 6.382, 10.814], [-15.352, 2.127, 10.814], [-0.768, 4.254, 10.813], [-16.119, 0.0, 10.813], [-3.838, 2.127, 10.813], [-9.979, 4.254, 10.813], [-6.908, 0.0, 10.813], [-13.049, 2.127, 10.813], [-1.535, 2.127, 10.814], [-16.887, 4.254, 10.814], [-4.606, 0.0, 10.814], [-10.746, 2.127, 10.814], [-7.676, 4.254, 10.814], [-13.817, 6.382, 10.814], [-3.07, 1.064, 8.91], [-18.422, 3.191, 8.91], [-6.141, 5.318, 8.91], [-12.282, 1.064, 8.91], [-9.211, 3.191, 8.91], [-15.352, 5.318, 8.91], [-0.768, 1.064, 8.953], [-16.119, 3.191, 8.953], [-3.838, 5.318, 8.953], [-9.979, 1.064, 8.953], [-6.908, 3.191, 8.953], [-13.049, 5.318, 8.953], [-1.535, 5.318, 8.91], [-16.887, 1.064, 8.91], [-4.606, 3.191, 8.91], [-10.746, 5.318, 8.91], [-7.676, 1.064, 8.91], [-13.817, 3.191, 8.91], [-3.07, 4.254, 7.094], [-18.422, 0.0, 7.094], [-6.141, 2.127, 7.094], [-12.282, 4.254, 7.094], [-9.211, 0.0, 7.094], [-15.352, 2.127, 7.094], [-0.768, 4.254, 7.028], [-16.119, 0.0, 7.028], [-3.838, 2.127, 7.028], [-9.979, 4.254, 7.028], [-6.908, 0.0, 7.028], [-13.049, 2.127, 7.028], [-1.535, 2.127, 7.094], [-16.887, 4.254, 7.094], [-4.606, 0.0, 7.094], [-10.746, 2.127, 7.094], [-7.676, 4.254, 7.094], [-13.817, 0.0, 7.094]]}}, {"contact_thickness": "6 planes", "contact_strains": [0.0021, -0.0181], "area_A2": 117.56, "weight": 0.5, "values": {"electron_barrier_eV": 0.953, "hole_barrier_eV": 0.788, "work_function_of_slab_underside_eV": 5.039, "vacuum_level_change_on_adding_sheet_eV": -0.11, "rigid_work_of_separation_J_per_m2": 0.928, "spacing_between_outer_planes_A": 2.369}, "largest_force_eV_per_A": 0.035, "structure_from_learned_potential": {"cell_A": [[0.0, 6.382, 0.0], [-18.422, 0.0, 0.0], [0.0, 0.0, 28.877]], "symbols": ["Pt", "Se", "Se", "Pt", "Se", "Se", "Pt", "Se", "Se", "Pt", "Se", "Se", "Pt", "Se", "Se", "Pt", "Se", "Se", "Pt", "Se", "Se", "Pt", "Se", "Se", "Pt", "Se", "Se", "Pt", "Se", "Se", "Si", "Si", "Si", "Si", "Si", "Si", "Co", "Co", "Co", "Co", "Co", "Co", "Si", "Si", "Si", "Si", "Si", "Si", "Si", "Si", "Si", "Si", "Si", "Si", "Co", "Co", "Co", "Co", "Co", "Co", "Si", "Si", "Si", "Si", "Si", "Si", "Si", "Si", "Si", "Si", "Si", "Si", "Co", "Co", "Co", "Co", "Co", "Co", "Si", "Si", "Si", "Si", "Si", "Si", "Si", "Si", "Si", "Si", "Si", "Si", "Co", "Co", "Co", "Co", "Co", "Co", "Si", "Si", "Si", "Si", "Si", "Si", "Si", "Si", "Si", "Si", "Si", "Si", "Co", "Co", "Co", "Co", "Co", "Co", "Si", "Si", "Si", "Si", "Si", "Si", "Co", "Co", "Co", "Co", "Co", "Co", "Si", "Si", "Si", "Si", "Si", "Si", "Si", "Si", "Si", "Si", "Si", "Si"], "positions_A": [[-31.647, 5.386, 20.002], [-31.603, 7.447, 21.41], [-29.717, 6.564, 18.777], [-33.516, 8.526, 20.199], [-33.39, 10.656, 21.523], [-31.705, 9.479, 18.746], [-27.922, 5.522, 20.164], [-27.924, 7.666, 21.495], [-25.946, 6.556, 18.89], [-29.796, 8.648, 20.137], [-29.818, 10.838, 21.406], [-27.981, 9.826, 18.803], [-24.236, 5.497, 20.376], [-24.372, 7.648, 21.686], [-22.351, 6.542, 19.135], [-26.064, 8.714, 20.169], [-26.148, 10.789, 21.578], [-24.15, 9.76, 18.996], [-20.586, 5.456, 20.551], [-20.616, 7.601, 21.877], [-18.795, 6.499, 19.17], [-22.424, 8.675, 20.479], [-22.479, 10.797, 21.827], [-20.53, 9.75, 19.209], [-16.933, 5.369, 20.391], [-16.836, 7.502, 21.726], [-15.296, 6.394, 18.854], [-18.752, 8.618, 20.511], [-18.722, 10.744, 21.863], [-16.993, 9.658, 19.034], [-3.051, 4.247, 16.36], [0.071, 0.009, 16.449], [-6.135, 2.122, 16.386], [-12.214, 4.317, 16.368], [-9.252, -0.031, 16.36], [-15.322, 2.12, 16.318], [-0.768, 4.262, 16.456], [-16.032, 0.004, 16.578], [-3.853, 2.107, 16.444], [-9.943, 4.163, 16.561], [-6.984, 0.019, 16.602], [-13.066, 2.208, 16.537], [-1.567, 2.145, 16.342], [-16.896, 4.274, 16.421], [-4.681, -0.025, 16.413], [-10.795, 2.078, 16.356], [-7.672, 4.262, 16.356], [-13.75, 0.037, 16.364], [-3.07, 1.064, 14.59], [-18.422, 3.191, 14.59], [-6.141, 5.318, 14.59], [-12.282, 1.064, 14.59], [-9.211, 3.191, 14.59], [-15.352, 5.318, 14.59], [-0.768, 1.064, 14.545], [-16.119, 3.191, 14.545], [-3.838, 5.318, 14.545], [-9.979, 1.064, 14.545], [-6.908, 3.191, 14.545], [-13.049, 5.318, 14.545], [-1.535, 5.318, 14.59], [-16.887, 1.064, 14.59], [-4.606, 3.191, 14.59], [-10.746, 5.318, 14.59], [-7.676, 1.064, 14.59], [-13.817, 3.191, 14.59], [-3.07, 4.254, 12.65], [-18.422, 6.382, 12.65], [-6.141, 2.127, 12.65], [-12.282, 4.254, 12.65], [-9.211, 6.382, 12.65], [-15.352, 2.127, 12.65], [-0.768, 4.254, 12.713], [-16.119, 0.0, 12.713], [-3.838, 2.127, 12.713], [-9.979, 4.254, 12.713], [-6.908, 0.0, 12.713], [-13.049, 2.127, 12.713], [-1.535, 2.127, 12.65], [-16.887, 4.254, 12.65], [-4.606, 0.0, 12.65], [-10.746, 2.127, 12.65], [-7.676, 4.254, 12.65], [-13.817, 6.382, 12.65], [-3.07, 1.064, 10.811], [-18.422, 3.191, 10.811], [-6.141, 5.318, 10.811], [-12.282, 1.064, 10.811], [-9.211, 3.191, 10.811], [-15.352, 5.318, 10.811], [-0.768, 1.064, 10.748], [-16.119, 3.191, 10.748], [-3.838, 5.318, 10.748], [-9.979, 1.064, 10.748], [-6.908, 3.191, 10.748], [-13.049, 5.318, 10.748], [-1.535, 5.318, 10.811], [-16.887, 1.064, 10.811], [-4.606, 3.191, 10.811], [-10.746, 5.318, 10.811], [-7.676, 1.064, 10.811], [-13.817, 3.191, 10.811], [-3.07, 4.254, 8.857], [-18.422, 0.0, 8.857], [-6.141, 2.127, 8.857], [-12.282, 4.254, 8.857], [-9.211, 0.0, 8.857], [-15.352, 2.127, 8.857], [-0.768, 4.254, 8.938], [-16.119, 0.0, 8.938], [-3.838, 2.127, 8.938], [-9.979, 4.254, 8.938], [-6.908, 0.0, 8.938], [-13.049, 2.127, 8.938], [-1.535, 2.127, 8.857], [-16.887, 4.254, 8.857], [-4.606, 0.0, 8.857], [-10.746, 2.127, 8.857], [-7.676, 4.254, 8.857], [-13.817, 0.0, 8.857], [-0.768, 1.064, 7.0], [-16.119, 3.191, 7.0], [-3.838, 5.318, 7.0], [-9.979, 1.064, 7.0], [-6.908, 3.191, 7.0], [-13.049, 5.318, 7.0], [-1.535, 5.318, 7.06], [-16.887, 1.064, 7.06], [-4.606, 3.191, 7.06], [-10.746, 5.318, 7.06], [-7.676, 1.064, 7.06], [-13.817, 3.191, 7.06], [-3.07, 1.064, 7.06], [-18.422, 3.191, 7.06], [-6.141, 5.318, 7.06], [-12.282, 1.064, 7.06], [-9.211, 3.191, 7.06], [-15.352, 5.318, 7.06]]}, "structure_after_dft": {"cell_A": [[0.0, 6.382, 0.0], [-18.422, 0.0, 0.0], [0.0, 0.0, 28.877]], "symbols": ["Pt", "Se", "Se", "Pt", "Se", "Se", "Pt", "Se", "Se", "Pt", "Se", "Se", "Pt", "Se", "Se", "Pt", "Se", "Se", "Pt", "Se", "Se", "Pt", "Se", "Se", "Pt", "Se", "Se", "Pt", "Se", "Se", "Si", "Si", "Si", "Si", "Si", "Si", "Co", "Co", "Co", "Co", "Co", "Co", "Si", "Si", "Si", "Si", "Si", "Si", "Si", "Si", "Si", "Si", "Si", "Si", "Co", "Co", "Co", "Co", "Co", "Co", "Si", "Si", "Si", "Si", "Si", "Si", "Si", "Si", "Si", "Si", "Si", "Si", "Co", "Co", "Co", "Co", "Co", "Co", "Si", "Si", "Si", "Si", "Si", "Si", "Si", "Si", "Si", "Si", "Si", "Si", "Co", "Co", "Co", "Co", "Co", "Co", "Si", "Si", "Si", "Si", "Si", "Si", "Si", "Si", "Si", "Si", "Si", "Si", "Co", "Co", "Co", "Co", "Co", "Co", "Si", "Si", "Si", "Si", "Si", "Si", "Co", "Co", "Co", "Co", "Co", "Co", "Si", "Si", "Si", "Si", "Si", "Si", "Si", "Si", "Si", "Si", "Si", "Si"], "positions_A": [[-31.52, 5.496, 20.007], [-31.462, 7.553, 21.402], [-29.57, 6.685, 18.731], [-33.361, 8.645, 20.175], [-33.344, 10.771, 21.502], [-31.553, 9.604, 18.758], [-27.787, 5.633, 20.151], [-27.758, 7.792, 21.462], [-25.89, 6.683, 18.847], [-29.654, 8.767, 20.137], [-29.689, 10.953, 21.406], [-27.874, 9.941, 18.802], [-24.109, 5.664, 20.209], [-24.08, 7.91, 21.427], [-22.254, 6.661, 18.813], [-25.931, 8.863, 20.057], [-25.94, 10.924, 21.478], [-24.107, 9.915, 18.672], [-20.436, 5.635, 20.262], [-20.512, 7.821, 21.547], [-18.616, 6.679, 18.961], [-22.263, 8.86, 20.052], [-22.295, 10.911, 21.501], [-20.235, 9.992, 18.842], [-16.802, 5.504, 20.264], [-16.744, 7.63, 21.602], [-15.099, 6.507, 18.818], [-18.585, 8.792, 20.286], [-18.654, 10.899, 21.652], [-16.767, 9.779, 18.885], [-3.09, 4.229, 16.375], [0.067, -0.029, 16.46], [-6.113, 2.12, 16.395], [-12.173, 4.287, 16.364], [-9.262, -0.017, 16.409], [-15.308, 2.096, 16.322], [-0.812, 4.237, 16.556], [-16.033, 0.001, 16.541], [-3.847, 2.093, 16.489], [-9.936, 4.18, 16.604], [-6.978, 0.032, 16.593], [-13.059, 2.207, 16.589], [-1.599, 2.137, 16.342], [-16.941, 4.282, 16.442], [-4.692, -0.029, 16.409], [-10.787, 2.075, 16.4], [-7.682, 4.299, 16.347], [-13.764, 0.07, 16.366], [-3.07, 1.064, 14.605], [-18.422, 3.191, 14.605], [-6.141, 5.318, 14.605], [-12.282, 1.064, 14.605], [-9.211, 3.191, 14.605], [-15.352, 5.318, 14.605], [-0.768, 1.064, 14.606], [-16.119, 3.191, 14.606], [-3.838, 5.318, 14.606], [-9.979, 1.064, 14.606], [-6.908, 3.191, 14.606], [-13.049, 5.318, 14.606], [-1.535, 5.318, 14.605], [-16.887, 1.064, 14.605], [-4.606, 3.191, 14.605], [-10.746, 5.318, 14.605], [-7.676, 1.064, 14.605], [-13.817, 3.191, 14.605], [-3.07, 4.254, 12.7], [-18.422, 6.382, 12.7], [-6.141, 2.127, 12.7], [-12.282, 4.254, 12.7], [-9.211, 6.382, 12.7], [-15.352, 2.127, 12.7], [-0.768, 4.254, 12.734], [-16.119, 0.0, 12.734], [-3.838, 2.127, 12.734], [-9.979, 4.254, 12.734], [-6.908, 0.0, 12.734], [-13.049, 2.127, 12.734], [-1.535, 2.127, 12.7], [-16.887, 4.254, 12.7], [-4.606, 0.0, 12.7], [-10.746, 2.127, 12.7], [-7.676, 4.254, 12.7], [-13.817, 6.382, 12.7], [-3.07, 1.064, 10.846], [-18.422, 3.191, 10.846], [-6.141, 5.318, 10.846], [-12.282, 1.064, 10.846], [-9.211, 3.191, 10.846], [-15.352, 5.318, 10.846], [-0.768, 1.064, 10.816], [-16.119, 3.191, 10.816], [-3.838, 5.318, 10.816], [-9.979, 1.064, 10.816], [-6.908, 3.191, 10.816], [-13.049, 5.318, 10.816], [-1.535, 5.318, 10.846], [-16.887, 1.064, 10.846], [-4.606, 3.191, 10.846], [-10.746, 5.318, 10.846], [-7.676, 1.064, 10.846], [-13.817, 3.191, 10.846], [-3.07, 4.254, 8.922], [-18.422, 0.0, 8.922], [-6.141, 2.127, 8.922], [-12.282, 4.254, 8.922], [-9.211, 0.0, 8.922], [-15.352, 2.127, 8.922], [-0.768, 4.254, 8.97], [-16.119, 0.0, 8.97], [-3.838, 2.127, 8.97], [-9.979, 4.254, 8.97], [-6.908, 0.0, 8.97], [-13.049, 2.127, 8.97], [-1.535, 2.127, 8.922], [-16.887, 4.254, 8.922], [-4.606, 0.0, 8.922], [-10.746, 2.127, 8.922], [-7.676, 4.254, 8.922], [-13.817, 0.0, 8.922], [-0.768, 1.064, 7.036], [-16.119, 3.191, 7.036], [-3.838, 5.318, 7.036], [-9.979, 1.064, 7.036], [-6.908, 3.191, 7.036], [-13.049, 5.318, 7.036], [-1.535, 5.318, 7.117], [-16.887, 1.064, 7.117], [-4.606, 3.191, 7.117], [-10.746, 5.318, 7.117], [-7.676, 1.064, 7.117], [-13.817, 3.191, 7.117], [-3.07, 1.064, 7.117], [-18.422, 3.191, 7.117], [-6.141, 5.318, 7.117], [-12.282, 1.064, 7.117], [-9.211, 3.191, 7.117], [-15.352, 5.318, 7.117]]}}], "notes_on_the_results": {"known_limit": "For monolayer PtSe₂ on CoSi₂(110), the barriers depend on where in the sheet its HSE06 edges are lined up. If r²SCAN+rVV10's potential is read at the face that is away from the contact, in place of the innermost atoms, the electron barrier is about 0.24 eV lower, and the hole barrier as much higher, which is 14% of the sheet's gap. Which reading is the better is untested here, so that is an uncertainty, and not a correction. Both come from the same runs of our DFT code, and differ because the contact doesn't shift the potential evenly through the sheet.", "notes": ["some of the sheet's atoms lie about a bond's length from the contact's, so mixed states may lie in its gap"]}, "run_times": ["starting structure from the learned potential PET-MAD, 2 runs (120 to 138 atoms): 87 to 138 s each on 16 vCPUs (AMD EPYC, Intel Xeon).", "r²SCAN+rVV10 relaxation in our DFT code, 2 runs (120 to 138 atoms): 948 to 1,614 s each on 60 vCPUs (AMD EPYC, Intel Xeon).", "r²SCAN+rVV10 single point in our DFT code, 2 runs (120 to 138 atoms): 187 to 643 s each on 60 vCPUs (AMD EPYC).", "r²SCAN+rVV10 single points on the whole and its two parts in our DFT code, 2 runs (120 to 138 atoms): 309 to 350 s each on 60 vCPUs (AMD EPYC, Intel Xeon)."]}